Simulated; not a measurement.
{"formula": "Ca3Cu2O4F2", "space_group": "I4/mmm", "property": "magnetic ground state among collinear orders", "method": {"name": "r²SCAN", "program": "dft", "known_error": "On insulators without a U in our tests, it told rightly whether a magnet has a net moment or is an antiferromagnet in 124 of 135, missed measured ordered moments by 0.4 μB on average, and gave an order to 9 of 22 that really have none. Its competing phases and elements may have used any of our builds. Put on one zero, their energies agreed within 0.13 meV per atom in nine of ten, but about one magnetic run in fifty ended in another state."}, "notes": ["The moments are spins alone, and a site's is that within a sphere whose radius is about 0.4 of its atom's shortest bond."], "caution": "Some of these results are doubtful; see the notes after them.", "values": {"magnetic_order": "antiferromagnetic", "kind_of_order_is_decided_in_this_method": true, "net_moment_μB_per_formula_unit": 0.0, "site_moments_μB": {"Cu": [0.49, -0.49]}, "list_of_orders": [{"order": "the ground state's order (spins opposed in all of the Cu–Cu pairs at 3.04 Å and all at 3.80 Å)", "energy_meV_per_magnetic_atom": -68}, {"order": "spins opposed in none of the Cu–Cu pairs at 3.04 Å and all at 3.80 Å", "energy_meV_per_magnetic_atom": -63}, {"order": "no moments", "energy_meV_per_magnetic_atom": 0}]}, "structure": {"cell": {"a": 3.808, "c": 18.622}, "sites": [["Ca", "2a", 0, 0, 0], ["Ca", "4e", 0, 0, 0.1671], ["Cu", "4e", 0, 0, 0.4179], ["O", "8g", 0, 0.5, 0.086], ["F", "4e", 0, 0, 0.2876]], "relaxed_in": "r²SCAN", "starting_structure": "a calculated one from the Open Quantum Materials Database"}, "ground_state": {"method": "r²SCAN", "program": "dft", "energy_above_hull_meV_per_atom": 68}, "notes_on_the_results": {"notes": ["By their coarse meshes of k-points, the list's energies can be several meV off.", "Spins are opposed in all of the Cu–Cu pairs at 3.06 Å and in all at 3.81 Å. The pairs that O bridges at over 140° are Cu–O–Cu at 3.81 Å (176°), all opposed.", "This is the lowest state found from 11 collinear starts. The list's distances and energies, per Cu, are from rougher runs with fewer k-points, on the structure relaxed from parallel spins. With the two compared states relaxed and with the full k-points, this state lies 62 meV per Cu below the state without moments. In the list, the state at 0 is a metal.", "Without a U, the gap in r²SCAN of a compound with moments on an open d shell can be several times too narrow."]}}